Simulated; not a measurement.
{"formula": "Ga4Al", "space_group": "P4/mmm", "property": "electric field gradients and quadrupole couplings", "method": {"name": "r²SCAN", "program": "dft", "known_error": "In our tests on 74 crystals, 83 quadrupole couplings of various elements lay typically 10% from the measured ones, and within 25% four times in five, though small ones can be far off."}, "notes": ["The gradients are for atoms at rest. Vzz is the tensor's principal value of largest size. A coupling is the size of eQVzz/h, for the isotope's tabulated quadrupole moment Q (Stone, IAEA, INDC(NDS)-0833, 2021)."], "caution": "Some of these results are doubtful; see the notes after them.", "structure": {"cell": {"a": 5.93, "c": 2.719}, "sites": [["Ga", "4j", 0.2805, 0.2805, 0], ["Al", "1b", 0, 0, 0.5]], "relaxed_in": "r²SCAN", "starting_structure": "a calculated one from the Alexandria database"}, "values": {"sites": {"Ga": {"Vzz_1e21_V_per_m2": -2.24, "asymmetry": 0.99, "isotope": "69Ga", "quadrupole_coupling_size_MHz": 9.24, "highest_NQR_line_MHz": 5.33}, "Al": {"Vzz_1e21_V_per_m2": -0.11, "asymmetry": 0.0, "Vzz_axis": "along c (towards a neighbouring Al)", "isotope": "27Al", "quadrupole_coupling_size_MHz": 0.395, "highest_NQR_line_MHz": 0.118}}}, "ground_state": {"method": "r²SCAN", "program": "dft", "energy_above_hull_meV_per_atom": 94, "magnetic_order": "none"}, "notes_on_the_results": {"notes": ["By Löwdin's projections, Al's p orbital along the axis of Vzz holds 0.66 electrons, and the two across it 0.69 each on average. These counts move charge from anions to cations, so they compare only between sites with like neighbours, and to about 0.03 electron. In our tests an imbalance of under 0.2 electron followed the gradient poorly.", "At Ga, a coarser mesh of k-points may change the gradient by up to a quarter, or by 0.04 × 10²¹ V/m² where it is small.", "Where the asymmetry is near 1, Vzz's sign and axis say little.", "The remaining notes are on the crystal's structure and ground state.", "The crystal's relaxation began in space group P4/mcc with 10 atoms in the primitive cell, and ended within 0.03 Å of the higher symmetry of space group P4/mmm."]}, "run_times": {"this_property": ["r²SCAN single point with electric field gradients, 2 runs (5 atoms): 12 s (1,944 k-points) and 20 s (3,920 k-points) on 4 vCPUs (AMD EPYC).", "r²SCAN single point (5 atoms, 882 k-points): 9 s on 4 vCPUs (AMD EPYC).", "Together these used 2.7 vCPU-minutes."]}}